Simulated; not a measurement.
{"material": "amorphous La₆₁Hf₃₄Ta₅ oxide", "nominal_atomic_percent": {"Hf": 12.5, "La": 22.43, "O": 63.24, "Ta": 1.84}, "how_its_cells_were_made": "The learned potential PET-MAD-S 1.6 cooled 6 melts of about 99 atoms (starting temperature 4200 to 4500 K) at 93 to 99 K/ps, with its pressure corrected to DFT's, to 45% of their starting temperature, and then to 300 K in a few ps. VASP, in r²SCAN+rVV10 without spin, then relaxed each glass's atoms and volume at 0 K. Springs kept the hot anions from pairing. So fast a quench leaves more disorder than a real glass has, and the composition may really crystallise or unmix.", "cell": "Number 6 of 6. One cell's values scatter about the glass's.", "atoms_in_the_cell": {"Hf": 12, "La": 22, "O": 62, "Ta": 2}, "structure": {"method": "A learned potential's quench, last relaxed in r²SCAN+rVV10 by our DFT code.", "cubic_cell_side_angstrom": 11.263, "positions_angstrom": {"Hf": [[4.72, 10.6, 6.81], [2.71, 5.25, 5.11], [3.69, 11.0, 1.4], [9.44, 2.55, 1.8], [4.8, 5.51, 2.62], [9.5, 2.39, 8.11], [4.57, 2.77, 4.65], [5.54, 2.48, 1.43], [10.61, 8.28, 10.49], [2.78, 9.81, 9.24], [2.74, 0.45, 4.44], [6.09, 3.83, 7.33]], "La": [[9.22, 6.52, 7.81], [0.16, 10.2, 2.55], [5.8, 1.19, 9.53], [2.37, 2.2, 8.12], [8.38, 6.94, 1.54], [4.25, 4.76, 10.12], [7.79, 4.57, 4.28], [8.15, 9.92, 8.44], [7.8, 10.7, 1.1], [7.66, 0.78, 5.12], [2.19, 7.48, 0.62], [0.06, 5.66, 2.94], [7.88, 4.47, 10.47], [5.52, 8.59, 3.2], [0.09, 10.42, 7.07], [11.25, 0.55, 10.67], [2.46, 8.4, 5.24], [5.69, 8.08, 10.48], [0.19, 4.49, 10.3], [2.15, 2.87, 1.53], [11.18, 2.51, 5.01], [5.69, 7.16, 6.89]], "O": [[2.56, 2.26, 5.35], [3.81, 1.58, 2.9], [4.77, 0.75, 5.21], [0.02, 3.16, 2.52], [9.65, 4.37, 8.67], [5.51, 10.73, 2.22], [3.89, 0.24, 8.5], [9.76, 0.5, 8.72], [6.45, 2.79, 5.55], [2.65, 10.64, 6.13], [4.35, 4.23, 6.05], [6.44, 5.98, 0.11], [0.8, 4.6, 4.96], [7.35, 5.26, 6.46], [2.13, 4.77, 8.73], [6.76, 10.46, 10.26], [9.81, 2.67, 10.96], [4.27, 7.18, 1.62], [11.03, 7.88, 1.37], [4.23, 4.11, 1.14], [9.4, 6.84, 3.95], [10.03, 0.55, 1.69], [8.91, 4.58, 1.72], [8.04, 7.97, 6.07], [6.88, 8.56, 1.21], [8.51, 9.53, 3.36], [9.19, 10.35, 5.96], [6.08, 3.13, 10.91], [4.54, 9.06, 8.2], [9.54, 9.87, 10.97], [1.52, 2.56, 10.47], [3.72, 9.68, 11.14], [6.63, 6.28, 3.08], [1.78, 8.67, 7.87], [1.43, 5.21, 0.97], [10.19, 8.68, 8.48], [9.08, 2.11, 6.26], [3.35, 4.21, 3.54], [1.7, 0.36, 1.36], [1.4, 0.02, 8.81], [4.34, 6.55, 4.37], [7.21, 7.81, 8.65], [6.55, 0.03, 7.23], [9.36, 6.62, 10.52], [0.74, 6.8, 9.93], [3.36, 7.09, 9.79], [4.32, 1.29, 0.31], [7.43, 2.77, 8.47], [0.73, 0.37, 4.36], [8.91, 2.52, 3.77], [4.6, 2.97, 8.48], [4.99, 9.07, 5.5], [0.17, 2.35, 7.43], [1.83, 6.72, 3.84], [2.9, 9.96, 3.19], [5.85, 3.62, 3.16], [11.18, 8.89, 4.9], [0.3, 6.41, 7.25], [7.43, 1.79, 1.53], [1.13, 9.37, 10.63], [5.81, 5.39, 8.59], [3.06, 6.59, 6.71]], "Ta": [[1.81, 6.65, 8.27], [9.26, 8.63, 4.82]]}}, "density": {"method": "The volume that VASP's r²SCAN+rVV10 gave after the learned potential's quench.", "known_error": "It was 4% from the measured density (root mean square) in 45 oxide glasses and dense films.", "g_per_cm3": 7.61}, "thermal_conductivity": {"method": "Calculated by the harmonic theory of Allen and Feldman, in r²SCAN+rVV10 without spin, by our plane-wave PAW DFT code. That relaxed the cell's atoms again at its volume, to 0.003 eV/Å, and found its force constants by perturbation theory, at 500 eV and Γ. They were interpolated to 4×4×4 wavevectors, with the long-ranged forces of the Born charges. A mode's diffusivity sums its couplings to the others by the heat flux, and we gave that sum's delta function a Gaussian's standard deviation of 0.93 meV, which is four spacings of the lower half of the modes. The modes have Bose–Einstein statistics, and the structure is frozen at every temperature. Anharmonicity, the long free paths of sound waves, any electrons' heat and a film's interfaces are left out.", "known_error": "It usually reads low, and it failed its check on films. For about 55 bulk oxide glasses at room temperature, it gave a median 0.8 of the measured value, and 0.65 to 1.1 for eight in ten. About a quarter of those were measured as diffusivities, which we multiplied by our own heat capacities. For 19 oxide and nitride films the median was 0.8 too, but that range was 0.5 to 1.6, and it predicted the changes between one laboratory's films no better than assuming none. In–Zn and In–Ga–Zn oxides read 0.45 to 0.75, and no oxide of Hf or Zr could be checked. Other temperatures are nearly unchecked, and the cold values can be much lower still, as Si₃N₄'s was at 100 K.", "cautions": ["Some of these results are doubtful; see the notes after them."], "at_300_k_w_per_m_k": 0.806, "along_x_y_and_z_at_300_k_w_per_m_k": [0.791, 0.843, 0.784], "by_temperature_w_per_m_k": {"100 K": 0.443, "150 K": 0.59, "200 K": 0.691, "250 K": 0.76, "300 K": 0.806, "400 K": 0.861, "500 K": 0.89, "600 K": 0.907}, "notes_on_the_results": {"cautions": ["In this cell, the Bragg reflections are near or over our limit for a glass, so there may be some crystalline order."]}}, "dielectric_response": {"method": "Perturbation theory in r²SCAN+rVV10 by our DFT code, on a shifted 2×2×2 mesh, with the ions' part from the harmonic modes at Γ. One soft mode can dominate that part in a cell.", "known_error": "These weren't themselves checked against measurements. In 356 oxide cells both constants were a median 2% above those of a method in VASP, whose static constant erred by about 25% against measured oxides. That one was 1.6 to 1.8 times too high for five of nine films with much La or Zr, and only 0.4 to 0.6 of the four highest measured constants, those of Nb₂O₅, SrTa₂O₆, LaLuO₃ and a bismuth borate.", "electronic_dielectric_constant": 4.41, "static_dielectric_constant": 28.5, "mean_born_charges_e": {"Hf": 4.85, "La": 4.21, "O": -2.61, "Ta": 5.59}}, "run_times": ["r²SCAN+rVV10 relaxation, perturbation theory with a field and Allen–Feldman sums in our DFT code (98 atoms): 782 s on 16 vCPUs (AMD EPYC)."]}